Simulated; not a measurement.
{"formula": "AgGaSe2", "space_group": "P-4m2", "property": "dielectric response", "method": {"name": "r²SCAN perturbation theory for the field, and r²SCAN+rVV10 finite displacements for the vibrations, at 0 K", "program": "dft", "known_error": "In our tests against measurements, in r²SCAN, electronic permittivities over 5, in transition metals' compounds, were typically 16% too high (12 crystals), and static ones under 20 in those compounds were 13% off (10, mostly measured at room temperature)."}, "notes": ["In our tests on crystals that have gaps under 1.5 eV and no Pb or Bi, the electronic permittivity was up to 40% off.", "The indices and the reflectance, at normal incidence, hold well below the gap and above the vibrations, and the polarisability is by Clausius and Mossotti's relation. A single permittivity is a mean over directions, and the single index and the reflectance follow from the mean electronic permittivity. The principal indices are listed lowest first, and the birefringence is their spread.", "Tensors have x along a and y in the plane of a and b, and a Born tensor is that of the atom at its site's listed position, with a row for each direction of the field.", "The listed frequencies are harmonic, at Γ and transverse, with each degenerate set given once. Stability away from Γ wasn't calculated.", "The static permittivity is for a cell that keeps its shape, so it leaves out any part from a piezoelectric strain.", "The remaining notes are on the crystal's structure and ground state.", "r²SCAN+rVV10 puts Cu's and Ag's filled d levels too high, so such a compound's gap is typically 0.6 to 1.1 eV too narrow, and can close."], "caution": "Some of these results are doubtful; see the notes after them.", "values": {"static_permittivity": 11.1, "electronic_permittivity": 8.34, "ionic_permittivity": 2.75, "refractive_index": 2.89, "principal_refractive_indices": [2.871, 2.896, 2.896], "birefringence": 0.025, "reflectance_below_the_gap": 0.236, "electronic_polarisability_Å3_per_formula_unit": 16.6, "static_permittivity_tensor": [[11.8, 0, 0], [0, 11.8, 0], [0, 0, 9.68]], "electronic_permittivity_tensor": [[8.39, 0, 0], [0, 8.39, 0], [0, 0, 8.24]], "born_charges_e": [{"site": "Ag", "mean": 1.22, "tensor": [[1.14, 0, 0], [0, 1.14, 0], [0, 0, 1.36]]}, {"site": "Ga", "mean": 2.63, "tensor": [[2.94, 0, 0], [0, 2.94, 0], [0, 0, 2.02]]}, {"site": "Se", "mean": -1.92, "tensor": [[-2.9, 0, 0], [0, -1.18, 0], [0, 0, -1.69]]}], "infrared_active_frequencies_cm-1": [34, 140, 145, 223, 271], "permittivity_that_each_adds": [0.13, 0.19, 0.66, 1.48, 0.29], "other_optical_frequencies_cm-1": [197], "highest_polar_longitudinal_frequency_cm-1": 285}, "measured": ["Measured on AgGaSe2 (I-42d): electronic permittivity 6.8 (298 K).", "Measured on AgGaSe2 (I-42d): highest zone-centre phonon 252 cm⁻¹ (by infrared spectroscopy).", "Measured on AgGaSe2 (I-42d): highest zone-centre phonon 252.1 cm⁻¹ (polarised infrared spectroscopy).", "Measured on AgGaSe2 (chalcopyrite, I-42d): refractive index 2.57.", "Measured on AgGaSe2 (chalcopyrite, I-42d): refractive index 2.8.", "Measured on AgGaSe2 (I-42d): size of the birefringence 0.033 (single crystal, negative (ne < no)).", "Measured on AgGaSe2 (I-42d): size of the birefringence 0.033 (at 10600 nm).", "Measured on AgGaSe2 (I-42d): static permittivity 9.05 (in the basal plane, 300 K, infrared).", "Measured on AgGaSe2 (I-42d): static permittivity 10.5 (single crystal, along a, unclamped)."], "structure": {"cell": {"a": 3.929, "c": 6.329}, "sites": [["Ag", "1a", 0, 0, 0], ["Ga", "1c", 0.5, 0.5, 0.5], ["Se", "2g", 0, 0.5, 0.2747]], "relaxed_in": "r²SCAN+rVV10", "starting_structure": "a calculated one from the Materials Project"}, "ground_state": {"method": "r²SCAN+rVV10", "program": "dft", "energy_above_hull_meV_per_atom": 35, "magnetic_order": "none"}, "notes_on_the_results": {"notes": ["The least direct gap is only 0.36 eV in r²SCAN+rVV10, whose gaps are usually too narrow, so the electronic permittivity and the figures that grow with it may be too large. In our tests r²SCAN's ε∞ was 7% above measurement in GaAs, but 29% in Cu₂O, whose band edge has d states.", "Of the 2.75 that the ions add to the mean permittivity, 1.48 comes from the vibration at 223 cm⁻¹ (kinetic energy 51% Se and 49% Ga), 0.66 from that at 145 cm⁻¹ (71% Se and 25% Ag) and 0.29 from that at 271 cm⁻¹ (68% Ga and 32% Se). The lowest vibration that adds 0.1 or more is at 34 cm⁻¹ (43% Ag, 30% Se and 27% Ga), and adds 0.13. The polar vibrations' mean frequency, weighted by what each adds and taken over inverse squares, is 123 cm⁻¹.", "The lowest optical vibration's kinetic energy is 43% Ag, 30% Se and 27% Ga, and the highest one's 68% Ga and 32% Se.", "The remaining notes are on the crystal's structure and ground state.", "The crystal lies 35 meV per atom above another structure of this formula, a measured one (COD 1509351) in space group I-42d."]}, "run_times": {"this_property": ["r²SCAN+rVV10 finite-difference Γ-point phonons with their ground state (4 atoms, 384 k-points): 28 s on 16 vCPUs (AMD EPYC).", "r²SCAN DFPT permittivity and Born charges with their ground state (4 atoms, 384 k-points, further k-points of its own for the field's response): 55 s on 4 vCPUs (AMD EPYC).", "Together these used 11 vCPU-minutes."]}}